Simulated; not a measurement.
{"formula": "Ca3Ir4Ga4", "space_group": "I-43m", "property": "Mössbauer parameters", "of": {"nucleus": "193Ir"}, "method": {"name": "r²SCAN", "program": "dft", "known_error": "These runs use's own PAW data, which differ from the ground state's."}, "notes": ["Spin–orbit coupling is left out, which can move the gradients at and beside Ir. In our tests it moved some heavy elements' by next to nothing, and Bi's in Bi₂Se₃ by over half."], "structure": {"cell": {"a": 7.618}, "sites": [["Ca", "6b", 0, 0.5, 0.5], ["Ir", "8c", 0.1291, 0.1291, 0.1291], ["Ga", "8c", 0.3088, 0.3088, 0.3088]], "relaxed_in": "r²SCAN", "starting_structure": "a calculated one, made by putting other elements into a structure from the Materials Project or the Crystallography Open Database and relaxing it with the learned potential PET-OMat"}, "values": {"sites": {"Ir": {"isomer_shift_mm_per_s": 0.07, "quadrupole_splitting_mm_per_s": -2.58, "Vzz_1e21_V_per_m2": -16.7, "asymmetry": 0, "Vzz_axis": "along ⟨111⟩ (towards a neighbouring Ga)"}}}, "ground_state": {"method": "r²SCAN", "program": "dft", "energy_above_hull_meV_per_atom": 3, "magnetic_order": "none"}, "notes_on_the_results": {"notes": ["The parameters are for atoms at rest. Velocities are for the γ ray of 73 keV. The splitting has the sign of eQVzz, for the ground level's tabulated quadrupole moment Q of +751 mb (Stone, IAEA, INDC(NDS)-0833, 2021).", "By Löwdin's projections in the DFT code, Ir's d orbitals hold 8.14 electrons, and dxy + dx²−y² − (dxz + dyz)/2 − dz² is +0.12, with z along the axis of Vzz. These counts move charge from anions to cations, so they compare only between sites with like neighbours, and to about 0.03 electron. A positive imbalance makes Vzz more positive, but uneven p orbitals, which aren't counted, often outweigh it.", "The isomer shift is against Ir metal, from the density at the nucleus by a straight line that is fitted to the measured shifts of 7 sites. So few sites make the known error itself unsure, and five of them are complex ions, which we calculated in salts of our own choice."]}, "run_times": {"this_property": ["r²SCAN single point with electric field gradients (11 atoms, 10×10×10 k-mesh): 67 s on 4 vCPUs (Intel Xeon).", "r²SCAN single point with electric field gradients on a coarser k-mesh as a check (11 atoms, 8×8×8 k-mesh): 12 s on 4 vCPUs (Intel Xeon).", "r²SCAN single point (11 atoms, 8×8×8 k-mesh): 28 s on 4 vCPUs (AMD EPYC).", "Together these used 7.1 vCPU-minutes."]}}